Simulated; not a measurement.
{"formula": "KNaTiS3", "space_group": "Cmcm", "property": "band gap", "method": {"name": "HSE06, without phonons or spin–orbit coupling, but for the values that name the coupling", "program": "dft", "known_error": "In our tests on 150 semiconductors to which it gave 1 to 4 eV, HSE06 missed the measured gap by 0.3 eV on average, and was up to about 1 eV too narrow in ionic ones."}, "notes": ["HSE06's band edges were sought on its k-mesh, at points where the ground state's bands lie at or near their edges, and where its own levels pointed to a narrower gap. So a place that symmetry doesn't fix is usually taken from those bands, and is only rough.", "Coordinates of k are in the reciprocal axes of the conventional cell."], "values": {"band_gap_eV": 2.24, "gap_type": "indirect", "valence_top_at": "near k = (0.5, 0, 0)", "conduction_bottom_at": "Γ", "least_direct_gap_eV": 2.3, "least_direct_gap_at": "Γ", "band_gap_with_spin_orbit_eV": 2.24}, "structure": {"cell": {"a": 7.067, "b": 13.02, "c": 6.606}, "sites": [["K", "4c", 0, 0.2385, 0.25], ["Na", "4c", 0, 0.5713, 0.25], ["Ti", "4c", 0, 0.9451, 0.25], ["S", "4c", 0, 0.7757, 0.25], ["S", "8e", 0.2237, 0, 0]], "relaxed_in": "r²SCAN+rVV10", "starting_structure": "a calculated one, made by putting other elements into a structure from the Materials Project or the Crystallography Open Database and relaxing it with the learned potential PET-OMat"}, "ground_state": {"method": "r²SCAN+rVV10", "program": "dft", "energy_above_hull_meV_per_atom": 39, "band_gap_eV": 1.51, "magnetic_order": "none"}, "notes_on_the_results": {"notes": ["Spin–orbit coupling doesn't change the gap in r²SCAN on this structure, and so is taken not to change HSE06's."]}, "run_times": {"this_property": ["HSE06 single point with band energies (12 atoms, 36 k-points, bands at 4 k-points): 26 s on 16 vCPUs (Intel Xeon).", "r²SCAN single point, 2 runs (12 atoms): 9 s (36 k-points) and 18 s (128 k-points) on 4 vCPUs (Intel Xeon).", "r²SCAN single point with band energies (12 atoms, 36 k-points, bands at 63 k-points): 8 s on 16 vCPUs (Intel Xeon).", "r²SCAN single point with band energies (12 atoms, 36 k-points, bands at 11 k-points): 7 s on 4 vCPUs (Intel Xeon).", "r²SCAN+SOC single point with band energies (12 atoms, 36 k-points, with a search for the band edges over many further k-points): 9 s on 16 vCPUs (Intel Xeon).", "Together these used 14 vCPU-minutes.", "Of these, the runs added for a study of the band edges with spin–orbit coupling (methods run: r²SCAN, r²SCAN+SOC) used 6.8 vCPU-minutes.", "A calculation may also rest on runs that weren't added for it."]}}